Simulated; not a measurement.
{"formula": "VMo4Al", "space_group": "C2/m", "property": "orbital make-up of the electronic states", "method": {"name": "r²SCAN, with Löwdin's projections of the states", "program": "our DFT code", "known_error": "In our tests on 61 crystals, our DFT code and VASP agreed within 0.05 eV on a centre and 1 point on a share nine times in ten, but another choice of orbitals often changes a share by 10 to 60% of itself, and typically moves a centre by 0.1 eV, or by 0.3 for an early metal's d and 0.7 for a metal's p."}, "notes": ["Our DFT code projects the states on free atoms' orbitals, made orthogonal by Löwdin's method, and our own script averages over energy, so counts and shares are approximate.", "A shell's centre is the mean energy of the middle 80% of its filled states, over all its element's atoms, and its marks are the means around their 10% and 90% points. Its count includes its share of the bonds, so a formally empty shell has one too.", "Energies are from the Fermi level, and states are counted down to −17 eV. A shell may have gaps between its marks, so its centre is a mean and needn't be a level. Weight in a distant band can pull a mark far out, and the centre too.", "Densities of states are of both spins, and are converged to about 5%, except beside narrow peaks and in dips. Those at the Fermi level are averaged over about 0.1 eV, so beside a steep edge they take in its tail.", "The rest of the states lies in shells that aren't named, such as most elements' outer s, or in no orbital, as between the atoms. Most metals' empty p shells aren't projected on, so their neighbours' counts and shares take in part of that weight."], "structure": {"cell": {"a": 9.705, "b": 3.118, "c": 6.308, "beta": 108.74}, "sites": [["V", "2a", 0, 0, 0], ["Mo", "4i", 0.3244, 0, 0.6704], ["Mo", "4i", 0.3348, 0, 0.1601], ["Al", "2c", 0, 0, 0.5]], "relaxed_in": "r²SCAN", "starting_structure": "a calculated one from the Alexandria database"}, "values": {"filled_shells": {"V 3d": {"electrons_per_atom": 3.8, "centre_eV": -1.74, "lower_mark_eV": -3.6, "upper_mark_eV": -0.5}, "Mo 4d": {"electrons_per_atom": 5.3, "centre_eV": -2.3, "lower_mark_eV": -4.2, "upper_mark_eV": -0.6}, "Al 3p": {"electrons_per_atom": 2.2, "centre_eV": -3.0, "lower_mark_eV": -5.5, "upper_mark_eV": -0.6}}, "states_at_the_fermi_level_per_eV_per_atom": 0.68, "mean_states_per_eV_per_atom_in_ranges_from_the_fermi_level": {"−1.5 to 0 eV": 1.07, "−0.3 to 0 eV": 0.78, "0 to 0.3 eV": 0.58, "0 to 1.5 eV": 0.57}, "shares_at_the_fermi_level_percent": {"Mo 4d": 64, "V 3d": 18, "Al 3p": 8, "the rest": 11}, "states_at_the_fermi_level_per_eV_per_atom_of_its_element": {"V 3d": 0.71, "Mo 4d": 0.65, "Al 3p": 0.32}}, "ground_state": {"method": "r²SCAN", "program": "our DFT code", "energy_above_hull_meV_per_atom": 103, "magnetic_order": "none"}, "notes_on_the_results": {"notes": ["Within 1.5 eV of the Fermi level the density of states, per eV and atom and averaged over about 0.1 eV, is highest (1.31) at −0.60 eV. Within 1.5 eV of the Fermi level it is lowest (0.41) at +0.60 eV."]}, "run_times": {"this_property": ["Our DFT code, r²SCAN single point with density of states (6 atoms, 864 k-points, 5,324-point k-mesh for the density of states): 44 s on 16 vCPUs (Intel Xeon)."]}}